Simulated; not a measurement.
{"formula": "SrRh6As4", "space_group": "P-6m2", "property": "electron–phonon coupling and superconductivity", "method": {"name": "Harmonic phonons and their coupling to the electrons by linear response in r²SCAN, without spin–orbit coupling, and then the isotropic Eliashberg equations, with an assumed μ* of 0.13, the conventional value (arXiv:cond-mat/9604124), which we take at the phonons' root mean square energy", "program": "dft", "known_error": "In our tests on 39 superconductors it gave 0.3 to 5.5 times the measured transition temperature, and typically 1.3 times, on 20 its λ was typically 1.5 times the value inferred from experiment, and a few metals that hardly superconduct, or don't, got transitions of up to 12 K."}, "notes": ["The mesh of phonons stands for a supercell 12 Å wide. The electrons' smearing of 0.4 eV, with which the phonons were calculated, can hide a weak charge-density wave. For the sums over the Fermi surface, the phonons and their coupling were interpolated onto a much denser mesh.", "Our own script gets the gap at 0 K, which is Δ and not 2Δ, from the isotropic transition by Mitrović's fit, the coherence length from that gap, and the penetration depth from λ and the plasma energy, as means over directions for a crystal without defects."], "caution": "Some of these results are doubtful; see the notes after them.", "structure": {"cell": {"a": 7.242, "c": 3.837}, "sites": [["Sr", "1a", 0, 0, 0], ["Rh", "3j", 0.5347, 0.4653, 0], ["Rh", "3k", 0.2022, 0.7978, 0.5], ["As", "1c", "1/3", "2/3", 0], ["As", "3k", 0.8092, 0.1908, 0.5]], "relaxed_in": "r²SCAN", "starting_structure": "a measured one from the Crystallography Open Database"}, "values": {"electron_phonon_coupling_lambda": 0.45, "lambda_by_the_element_that_moves": {"Sr": 0.04, "Rh": 0.29, "As": 0.12}, "three_lowest_branches_share_of_lambda_percent": 18, "most_strongly_coupled_share_of_the_zone_that_gives_half_of_lambda_percent": 46, "superconducting_temperature_K": 0.61, "superconducting_temperature_at_other_mu_star_K": {"0.10": 1.2, "0.16": 0.26}, "superconducting_temperature_anisotropic_K": 0.69, "superconducting_temperature_by_mcmillans_formula_K": 0.7, "superconducting_temperature_by_allen_and_dynes_formula_K": 0.72, "superconducting_gap_meV": 0.093, "london_penetration_depth_nm": 76, "coherence_length_nm": 550, "sommerfeld_coefficient_with_phonon_enhancement_mJ_per_K2_per_mol_of_formula_units": 17, "states_of_both_spins_at_fermi_level_per_eV_per_atom": 0.46, "plasma_energy_eV": 3.1, "root_mean_square_fermi_speed_1e6_m_per_s": 0.36, "coupling_weighted_logarithmic_mean_phonon_energy_meV": 15, "coupling_weighted_root_mean_square_phonon_energy_meV": 18, "lambda_times_mean_square_phonon_energy_meV2": 140, "phonon_energy_below_which_half_of_lambda_lies_meV": 16, "highest_phonon_energy_meV": 32}, "ground_state": {"method": "r²SCAN", "program": "dft", "energy_above_hull_meV_per_atom": 15, "magnetic_order": "none"}, "notes_on_the_results": {"notes": ["The anisotropic transition temperature is from equations that let the gap vary over the Fermi surface, and follow the density of states away from the Fermi level. At a quarter of that temperature, the middle 90% of the states at the Fermi level have gaps of 0.077 to 0.130 meV, a spread of 52% of their mean. With a transition under 1 K, that spread is unsure, and isn't among the values.", "With an eighth of the points on the mesh for the Fermi surface, λ comes out within 1%, and the transition within 0.1 K. The full mesh's density of states is within 3% of the converged one. The phonons' own mesh wasn't refined. At q = (0, 0, 0.5) and q = (0.5, 0, 0.5) in the reciprocal axes of the cell that is given, where a distortion would double the primitive cell, the phonons are merely interpolated, so an instability there could be missed."]}, "run_times": {"this_property": ["r²SCAN single point, 2 runs (11 atoms): 16 s (96 k-points) and 51 s (637 k-points) on 4 vCPUs (Intel Xeon).", "r²SCAN relaxation (11 atoms, 250 k-points, 2 steps): 34 s on 4 vCPUs (Intel Xeon).", "r²SCAN DFPT electron–phonon coupling with its ground state, Boltzmann resistivity and Eliashberg equations (11 atoms, 324 k-points, 12-point q-mesh, 6,144-point fine k- and q-mesh): 19 min on 60 vCPUs (Intel Xeon).", "Together these used 19 vCPU-hours."]}}